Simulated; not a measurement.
{"formula": "Y2ScAu6", "space_group": "C2/m", "property": "plasma frequency and Fermi velocity", "method": {"name": "r²SCAN", "program": "The DFT code and BoltzTraP2 26.3.1", "known_error": "In our tests on 28 metals, its plasma frequencies missed the measured ones by 13% in the median and were mostly too high, most of all in the magnets Fe and FeSn, at 1.7 and 2.6 times the measured."}, "notes": ["BoltzTraP2 interpolated the bands from 7572 irreducible k-points. The sums over the Fermi surface are at 300 K, without spin–orbit coupling. The plasma frequency is Drude's, unscreened. All electrons are taken to have one mean free path λ, which isn't calculated. Correlations that make electrons heavier are left out."], "values": {"plasma_frequency_eV": 3.5, "rms_fermi_velocity_1e5_m_per_s": 4.26, "resistivity_times_mean_free_path_1e-16_ohm_m2": 19.2, "lowest_plasma_frequency_eV": 3.25, "highest_plasma_frequency_eV": 3.88, "resistivity_times_mean_free_path_along_best_axis_1e-16_ohm_m2": 17.6, "resistivity_times_mean_free_path_along_worst_axis_1e-16_ohm_m2": 20.8}, "structure": {"cell": {"a": 5.162, "b": 15.876, "c": 5.146, "beta": 119.82}, "sites": [["Y", "4g", 0, 0.3351, 0], ["Sc", "2c", 0, 0, 0.5], ["Au", "4i", 0.3435, 0, 0.1735], ["Au", "8j", 0.1624, 0.1611, 0.3347]], "relaxed_in": "r²SCAN", "starting_structure": "a calculated one from the Alexandria database"}, "ground_state": {"method": "r²SCAN", "program": "dft", "energy_above_hull_meV_per_atom": 94, "magnetic_order": "none"}, "notes_on_the_results": {"notes": ["The plasma frequency is 3.88 eV at 17° from a, 3.33 along b and 3.25 at 17° from the normal to the ab plane, with a root mean square of 3.50. On their own k-mesh, these sums have 0.52 states per eV and atom at the Fermi level.", "The resistivity times λ is 17.6 × 10⁻¹⁶ Ω m² at 17° from a, 19.4 along b and 20.8 at 17° from the normal to the ab plane, with a harmonic mean of 19.2."]}, "run_times": {"this_property": ["r²SCAN single point with band energies, 14 runs (9 atoms, 320 k-points): from 8 s (bands at 136 k-points) to 46 s (bands at 1,514 k-points) on 16 vCPUs, summing to 6.5 min.", "BoltzTraP2, band interpolation and Boltzmann transport, 4 runs (9 atoms, 4 bands): from 3 s (136 irreducible k-points) to 26 s (2,504 irreducible k-points) on 4 vCPUs (Intel Xeon), summing to 39 s.", "BoltzTraP2, band interpolation and Boltzmann transport (9 atoms, 4 bands, 7,572 irreducible k-points): 3.2 min on 32 vCPUs (AMD EPYC).", "Together these used 3.5 vCPU-hours."]}}